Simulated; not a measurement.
{"formula": "Ba2Au3P", "space_group": "Pmm2", "property": "orbital make-up of the electronic states", "method": {"name": "r²SCAN, with Löwdin's projections of the states", "program": "our DFT code", "known_error": "In our tests on 61 crystals, our DFT code and VASP agreed within 0.05 eV on a centre and 1 point on a share nine times in ten, but another choice of orbitals often changes a share by 10 to 60% of itself, and typically moves a centre by 0.1 eV, or by 0.3 for an early metal's d and 0.7 for a metal's p."}, "notes": ["Our DFT code projects the states on free atoms' orbitals, made orthogonal by Löwdin's method, and our own script averages over energy, so counts and shares are approximate.", "A shell's centre is the mean energy of the middle 80% of its filled states, over all its element's atoms, and its marks are the means around their 10% and 90% points. Its count includes its share of the bonds, so a formally empty shell has one too.", "Energies are from the Fermi level, and states are counted down to −12 eV, or −17 for Ba 5p and P 3p. A shell may have gaps between its marks, so its centre is a mean and needn't be a level. Weight in a distant band can pull a mark far out, and the centre too.", "Densities of states are of both spins, and are converged to about 5%, except beside narrow peaks and in dips. Those at the Fermi level are averaged over about 0.1 eV, so beside a steep edge they take in its tail.", "The rest of the states lies in shells that aren't named, such as most elements' outer s, or in no orbital, as between the atoms. Most metals' empty p shells aren't projected on, so their neighbours' counts and shares take in part of that weight.", "The empty d shell of Ba is projected on for the shares, and not for the counts.", "The d shell of Ba is wide enough to take in part of the neighbours' states, so its weight at the Fermi level can be too high.", "These states are calculated without spin–orbit coupling, which would split Au 5d and Ba 5p."], "structure": {"cell": {"a": 4.486, "b": 4.513, "c": 8.081}, "sites": [["Ba", "1a", 0, 0, 0], ["Ba", "1b", 0, 0.5, 0.4925], ["Au", "1c", 0.5, 0, 0.3051], ["Au", "1c", 0.5, 0, 0.6543], ["Au", "1d", 0.5, 0.5, 0.8571], ["P", "1d", 0.5, 0.5, 0.174]], "relaxed_in": "r²SCAN", "starting_structure": "a calculated one from the Alexandria database"}, "values": {"filled_shells": {"Ba 5p": {"electrons_per_atom": 6.0, "centre_eV": -13.84, "lower_mark_eV": -14.1, "upper_mark_eV": -13.4}, "Au 5d": {"electrons_per_atom": 9.8, "centre_eV": -4.62, "lower_mark_eV": -5.7, "upper_mark_eV": -3.2}, "P 3p": {"electrons_per_atom": 4.4, "centre_eV": -2.93, "lower_mark_eV": -6.2, "upper_mark_eV": -0.9}}, "states_at_the_fermi_level_per_eV_per_atom": 0.35, "mean_states_per_eV_per_atom_in_ranges_from_the_fermi_level": {"−1.5 to 0 eV": 0.38, "−0.3 to 0 eV": 0.29, "0 to 0.3 eV": 0.38, "0 to 1.5 eV": 0.49}, "shares_at_the_fermi_level_percent": {"Ba 5d": 42, "P 3p": 13, "Au 5d": 7, "the rest": 38}, "states_at_the_fermi_level_per_eV_per_atom_of_its_element": {"Ba 5d": 0.45, "Au 5d": 0.049, "P 3p": 0.28}}, "ground_state": {"method": "r²SCAN", "program": "our DFT code", "energy_above_hull_meV_per_atom": 50, "magnetic_order": "none"}, "notes_on_the_results": {"notes": ["Within 1.5 eV of the Fermi level the density of states, per eV and atom and averaged over about 0.1 eV, is highest (0.76) at the upper end of that range. Within 1.5 eV of the Fermi level it is lowest (0.21) at −0.45 eV."]}, "run_times": {"this_property": ["Our DFT code, r²SCAN single point with density of states, 2 runs (6 atoms, 320 k-points, 1,800-point k-mesh for the density of states): 27 to 36 s each on 16 vCPUs (AMD EPYC).", "Of these, the runs added for the analysis of the shells (methods run: r²SCAN) used 7.2 vCPU-minutes.", "Of these, the runs added for the analysis of the Fermi level (methods run: r²SCAN) used 9.6 vCPU-minutes.", "A calculation may also rest on runs that weren't added for it."]}}